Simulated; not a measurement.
{"material": "amorphous SiO₂/largely crystalline HfO₂ with an oxide layer of 75% Al and 25% Eu", "family": "dipole layers between amorphous silica and largely crystalline hafnia", "design": {"dopant": "Eu", "codopant": "Al", "share": 75}, "added_cations_1e14_per_cm2": {"Al": 5.44, "Eu": 1.81}, "method": "Learned potentials made this structure. NEP89 quenched the two films, and PET-MAD relaxed them, and then, with every mass set to 25 u, melted the middle of the stack at 5000 K, held it at 3200 K for 4.5 ps, cooled it to 1400 K in 9 ps and then to 100 K, and relaxed it. r²SCAN in VASP at 420 eV (PAW, Γ point, dipole correction) then relaxed it for up to 12 steps, towards 0.12 eV/Å. Atoms tagged 0 stayed where the potentials put them, and those tagged 2 moved as one body. A threshold shift is the vacuum step of a blank, which is the same stack with a layer of HfO₂, less this stack's. The learned potential is poor for open 4f shells, so it melted Y in place of Eu, and only the DFT relaxation tells the two apart. There Eu is trivalent, with its 4f electrons held in the core, so their levels are left out of the gap. Our DFT code has no PAW file of Eu, Gd or Yb with 4f in the core, so VASP calculated these cells. The undoped ones are our DFT code's.", "check_against_measurements": "This method missed its check: for six elements, differences between mean shifts were 0.32 V off, where 0.25 was allowed and predicting no change gives 0.44. That supports a large change's direction, and not its size. The other quantities are unchecked. Measured with Al alone, in other stacks: +40 mV for each 10¹⁴/cm² (Suarez-Segovia et al., IEEE Electron Device Letters), and +0.12 V for 0.56 nm of its oxide (Zheng et al., IEEE Transactions on Electron Devices, 2022). No measured shift was compared for Eu.", "limits": "There is no silicon channel, gate metal or fixed charge, and the layer was put at the interface by hand. The potentials have no explicit long-range electrostatics. PET-MAD's energies favour large dipoles more than r²SCAN's do, so it probably exaggerates differences between layers. The slab's free faces can set its gap. The melt's height is fixed by an assumed volume for each oxide, which the added thickness mostly repeats.", "note": "This is one small glass. Its step scatters from glass to glass by 0.6 to 1.2 V, depending on the layer, so only the mean of many is a prediction. A state's shares are of its weight inside VASP's PAW spheres, and another division would give other shares.", "zero_of_the_shifts": "The blank only adds HfO₂ to HfO₂, which should shift nothing, yet its vacuum step lies 0.26 ± 0.05 V from that of the stack with no layer, for an unknown cause. So the zero of these shifts is unsure by about that much, and those from the blank were mostly more negative than the measured ones.", "threshold_shift_of_all_cells_V": {"mean": 0.061, "standard_error": 0.088, "cells": 125, "mean_from_the_stack_with_no_layer": 0.329}, "r2SCAN": {"vacuum_step_hafnia_less_silica_eV": -0.936, "slab_gap_eV": 4.177, "highest_filled_state_shares": {"O": 0.91, "Si": 0.0, "Hf": 0.06, "Eu": 0.02, "Al": 0.01}, "lowest_empty_state_shares": {"O": 0.12, "Si": 0.0, "Hf": 0.86, "Eu": 0.01, "Al": 0.0}, "threshold_shift_V": -0.433, "largest_force_left_eV_per_angstrom": 0.07, "dopants": {"Al": {"effective_coordination_number": 4.37, "oxygen_bond_angstrom": 1.792, "share_of_its_oxygens_on_Si": 0.32, "share_of_its_oxygens_on_Hf": 0.68}, "Eu": {"effective_coordination_number": 5.5, "oxygen_bond_angstrom": 2.316, "share_of_its_oxygens_on_Si": 0.38, "share_of_its_oxygens_on_Hf": 0.69}}, "Si_O_Si_bridges": 43, "oxygens_on_one_Si": 10, "O_O_bonds": 0}, "structure_from_the_learned_potentials": {"cell_angstrom": [10.5, 10.5, 29.0], "elements": "O O Si O O O O Si Si O O Si O O O Si O O Si Si Si O O Si O O O Si O O Si Si O O O O O Si Si O O O Si Si O O Si O O Si O O O O O O O O O Si O Si Si O O O O Si Si O O Si Hf O O O Hf Hf O O O Hf O Hf O Hf Hf O O Hf Hf O O O O Hf O O O O Hf Hf O Hf Hf O O O O O O O O O Hf Hf Hf Hf O O O O O Hf O O Hf O O O O Hf O O O Hf Hf O O O Hf O O O O O Eu Eu O O Al O Al Al O Al O O Al O O O Al O", "tags": "10001011101011000110110111110011001110110101000100010101111001010000100011221212111121222222212221121212211211221112122212211111111212221122122111111111111111111111", "positions_angstrom": [[9.698, 2.359, 11.146], [0.514, 7.755, 8.214], [7.578, 5.099, 6.252], [5.448, 2.96, 7.607], [8.811, 8.435, 12.208], [6.96, 9.418, 6.035], [8.764, 0.224, 13.374], [9.573, 3.139, 12.571], [2.578, 0.592, 9.586], [1.35, 4.02, 5.668], [1.504, 9.899, 13.093], [0.034, 3.964, 6.652], [1.257, 1.524, 9.701], [3.915, 8.834, 12.615], [3.249, 5.728, 5.898], [6.077, 6.374, 8.506], [7.47, 6.648, 5.679], [10.171, 6.317, 10.272], [10.255, 1.157, 10.214], [3.808, 7.034, 6.662], [5.081, 3.034, 11.328], [8.253, 2.874, 13.448], [5.039, 7.69, 5.834], [6.455, 8.578, 14.831], [1.527, 5.528, 11.927], [7.887, 0.087, 10.811], [6.002, 1.82, 10.677], [5.534, 5.903, 11.429], [6.71, 7.757, 7.939], [0.316, 5.029, 7.844], [6.487, 0.372, 10.068], [2.5, 9.271, 11.99], [4.504, 6.445, 8.036], [2.979, 3.756, 7.739], [0.447, 2.922, 13.488], [2.86, 0.099, 11.105], [9.432, 4.694, 12.126], [4.164, 3.02, 8.564], [10.44, 5.881, 11.84], [7.242, 9.613, 15.843], [4.05, 3.232, 5.416], [2.087, 6.06, 9.401], [5.555, 2.891, 6.0], [8.907, 10.003, 11.924], [9.461, 0.794, 8.846], [3.743, 1.508, 8.972], [9.966, 0.881, 7.317], [5.607, 9.613, 10.738], [0.534, 10.145, 7.004], [2.902, 4.169, 6.148], [2.411, 9.718, 8.744], [6.295, 6.109, 10.039], [6.595, 4.036, 5.488], [5.834, 4.392, 11.965], [0.008, 2.388, 7.04], [7.552, 7.394, 14.607], [6.247, 9.43, 13.44], [3.951, 6.132, 11.282], [1.973, 7.977, 11.184], [0.559, 6.25, 8.855], [9.084, 4.483, 6.087], [5.468, 8.798, 12.165], [1.488, 8.949, 7.658], [4.418, 3.733, 9.983], [8.576, 0.774, 6.507], [6.12, 1.372, 5.825], [6.996, 5.216, 7.788], [7.029, 0.372, 6.761], [2.454, 6.432, 10.923], [2.605, 8.134, 6.772], [6.599, 0.377, 8.386], [6.583, 7.89, 6.315], [10.371, 3.123, 18.801], [0.271, 0.674, 15.314], [6.593, 5.519, 23.576], [1.674, 0.271, 21.77], [3.869, 3.806, 19.376], [2.785, 9.018, 22.052], [8.454, 3.838, 18.136], [9.451, 3.769, 21.572], [1.315, 9.486, 16.83], [5.926, 5.153, 17.59], [5.055, 8.21, 15.552], [1.933, 5.4, 17.492], [4.151, 2.021, 23.541], [3.432, 8.919, 16.544], [0.198, 0.268, 23.158], [4.204, 0.272, 21.576], [9.399, 2.021, 23.532], [2.788, 2.021, 22.061], [8.035, 5.518, 22.049], [9.398, 5.524, 23.528], [6.594, 9.014, 23.577], [5.751, 3.333, 18.486], [1.342, 2.019, 23.584], [5.45, 0.265, 23.161], [4.201, 3.768, 21.577], [2.838, 10.479, 15.201], [0.134, 2.741, 16.878], [6.92, 3.766, 21.77], [3.931, 7.27, 19.451], [5.448, 7.266, 23.155], [8.608, 0.374, 17.607], [5.449, 3.767, 23.162], [8.037, 2.018, 22.054], [2.829, 5.551, 19.882], [2.196, 2.528, 15.457], [1.671, 3.769, 21.771], [3.429, 1.939, 19.926], [3.081, 9.063, 20.003], [9.448, 7.268, 21.565], [6.921, 0.267, 21.767], [7.468, 6.646, 17.638], [5.442, 5.943, 19.37], [7.36, 1.999, 18.08], [0.196, 3.769, 23.16], [8.757, 0.427, 15.329], [2.785, 5.52, 22.055], [1.341, 5.521, 23.578], [9.453, 0.272, 21.57], [0.064, 5.166, 18.37], [4.199, 7.266, 21.571], [6.594, 2.015, 23.581], [4.27, 0.147, 19.405], [2.029, 3.539, 18.457], [4.912, 8.671, 18.256], [9.567, 10.415, 19.403], [6.1, 0.572, 18.718], [8.65, 1.863, 19.701], [2.702, 7.276, 17.72], [0.635, 1.141, 18.806], [0.196, 7.268, 23.152], [9.506, 4.408, 15.329], [1.668, 7.269, 21.76], [4.151, 9.017, 23.527], [8.035, 9.018, 22.047], [8.964, 5.466, 17.029], [5.974, 7.239, 12.235], [6.919, 7.268, 21.759], [1.343, 9.016, 23.577], [1.64, 1.146, 16.86], [9.4, 9.019, 23.522], [4.149, 5.521, 23.532], [2.054, 7.932, 14.965], [9.632, 8.668, 18.285], [9.897, 8.861, 15.092], [7.17, 8.879, 18.062], [2.474, 1.574, 13.541], [7.69, 2.066, 15.964], [10.321, 10.352, 11.166], [9.023, 7.858, 13.82], [1.618, 5.046, 15.47], [1.234, 9.592, 14.832], [0.646, 3.491, 15.253], [7.027, 4.687, 15.959], [1.002, 6.564, 14.816], [3.364, 0.283, 17.645], [7.958, 9.306, 19.999], [7.957, 3.554, 15.011], [10.364, 6.707, 13.376], [0.032, 6.739, 16.369], [3.952, 4.897, 17.416], [10.452, 8.425, 16.833], [4.042, 2.472, 12.405]]}, "structure_after_r2SCAN": {"cell_angstrom": [10.5, 10.5, 29.0], "elements": "O O Si O O O O Si Si O O Si O O O Si O O Si Si Si O O Si O O O Si O O Si Si O O O O O Si Si O O O Si Si O O Si O O Si O O O O O O O O O Si O Si Si O O O O Si Si O O Si Hf O O O Hf Hf O O O Hf O Hf O Hf Hf O O Hf Hf O O O O Hf O O O O Hf Hf O Hf Hf O O O O O O O O O Hf Hf Hf Hf O O O O O Hf O O Hf O O O O Hf O O O Hf Hf O O O Hf O O O O O Eu Eu O O Al O Al Al O Al O O Al O O O Al O", "tags": "10001011101011000110110111110011001110110101000100010101111001010000100011221212111121222222212221121212211211221112122212211111111212221122122111111111111111111111", "positions_angstrom": [[9.734, 2.336, 11.09], [0.514, 7.755, 8.214], [7.578, 5.099, 6.252], [5.448, 2.96, 7.607], [8.971, 8.33, 12.12], [6.96, 9.418, 6.035], [8.91, 0.092, 13.324], [9.666, 3.083, 12.526], [2.594, 0.586, 9.578], [1.35, 4.02, 5.668], [1.526, 9.765, 13.022], [0.034, 3.964, 6.652], [1.284, 1.529, 9.663], [3.97, 8.81, 12.552], [3.249, 5.728, 5.898], [6.077, 6.374, 8.506], [7.47, 6.648, 5.679], [10.195, 6.288, 10.27], [10.296, 1.14, 10.182], [3.808, 7.034, 6.662], [5.215, 3.021, 11.288], [8.349, 2.747, 13.377], [5.039, 7.69, 5.834], [6.598, 8.59, 14.696], [1.587, 5.45, 11.859], [7.937, -0.013, 10.794], [6.137, 1.822, 10.628], [5.596, 5.886, 11.425], [6.71, 7.757, 7.939], [0.316, 5.029, 7.844], [6.552, 0.347, 10.052], [2.546, 9.2, 11.925], [4.504, 6.445, 8.036], [2.979, 3.756, 7.739], [0.56, 2.844, 13.395], [2.875, 0.078, 11.09], [9.502, 4.649, 12.13], [4.164, 3.02, 8.564], [10.502, 5.836, 11.823], [7.381, 9.623, 15.703], [4.05, 3.232, 5.416], [2.106, 6.029, 9.347], [5.555, 2.891, 6.0], [9.005, 9.905, 11.858], [9.461, 0.794, 8.846], [3.743, 1.508, 8.972], [9.966, 0.881, 7.317], [5.625, 9.606, 10.674], [0.534, 10.145, 7.004], [2.902, 4.169, 6.148], [2.411, 9.718, 8.744], [6.332, 6.125, 10.029], [6.595, 4.036, 5.488], [5.95, 4.381, 11.931], [0.008, 2.388, 7.04], [7.687, 7.406, 14.484], [6.334, 9.463, 13.325], [4.007, 6.067, 11.253], [2.048, 7.91, 11.108], [0.559, 6.25, 8.855], [9.084, 4.483, 6.087], [5.519, 8.791, 12.1], [1.488, 8.949, 7.658], [4.488, 3.718, 9.972], [8.576, 0.774, 6.507], [6.12, 1.372, 5.825], [6.996, 5.216, 7.788], [7.029, 0.372, 6.761], [2.517, 6.359, 10.865], [2.605, 8.134, 6.772], [6.599, 0.377, 8.386], [6.583, 7.89, 6.315], [10.599, 3.016, 18.704], [0.478, 0.611, 15.217], [6.905, 5.374, 23.374], [1.986, 0.126, 21.568], [4.124, 3.626, 19.204], [3.097, 8.873, 21.85], [8.682, 3.724, 18.044], [9.762, 3.625, 21.369], [1.517, 9.411, 16.737], [6.189, 5.028, 17.47], [5.214, 8.165, 15.406], [2.224, 5.236, 17.377], [4.462, 1.876, 23.338], [3.608, 8.833, 16.408], [0.51, 0.123, 22.955], [4.516, 0.127, 21.374], [9.711, 1.876, 23.329], [3.1, 1.876, 21.859], [8.347, 5.374, 21.846], [9.71, 5.379, 23.325], [6.906, 8.869, 23.374], [6.008, 3.22, 18.377], [1.654, 1.874, 23.382], [5.761, 0.121, 22.959], [4.513, 3.623, 21.375], [3.013, 10.369, 15.069], [0.323, 2.635, 16.784], [7.232, 3.622, 21.567], [4.162, 7.146, 19.263], [5.76, 7.121, 22.952], [8.861, 0.261, 17.469], [5.76, 3.622, 22.96], [8.348, 1.873, 21.852], [3.113, 5.394, 19.682], [2.376, 2.455, 15.365], [1.983, 3.624, 21.568], [3.686, 1.785, 19.758], [3.313, 8.928, 19.818], [9.76, 7.123, 21.363], [7.233, 0.123, 21.564], [7.752, 6.495, 17.515], [5.725, 5.931, 19.172], [7.594, 1.876, 17.982], [0.508, 3.624, 22.957], [8.96, 0.371, 15.27], [3.097, 5.376, 21.852], [1.652, 5.377, 23.376], [9.764, 0.128, 21.367], [0.344, 5.022, 18.217], [4.511, 7.122, 21.368], [6.905, 1.87, 23.378], [4.511, -0.002, 19.221], [2.295, 3.364, 18.282], [5.098, 8.594, 18.096], [9.829, 10.289, 19.246], [6.331, 0.459, 18.566], [8.889, 1.733, 19.574], [2.926, 7.138, 17.552], [0.869, 1.054, 18.692], [0.508, 7.124, 22.949], [9.681, 4.264, 15.225], [1.979, 7.124, 21.557], [4.463, 8.872, 23.324], [8.347, 8.873, 21.844], [9.221, 5.326, 16.918], [6.014, 7.233, 12.218], [7.231, 7.123, 21.557], [1.654, 8.871, 23.374], [1.852, 1.078, 16.763], [9.712, 8.875, 23.32], [4.461, 5.377, 23.33], [2.199, 7.845, 14.882], [9.909, 8.547, 18.2], [10.061, 8.813, 15.052], [7.399, 8.727, 17.898], [2.606, 1.47, 13.424], [7.87, 1.986, 15.901], [10.398, 10.309, 11.085], [9.191, 7.845, 13.767], [1.788, 4.946, 15.375], [1.387, 9.515, 14.76], [0.817, 3.385, 15.161], [7.218, 4.631, 15.812], [1.174, 6.462, 14.727], [3.584, 0.196, 17.487], [8.219, 9.198, 19.837], [8.104, 3.452, 14.926], [10.496, 6.655, 13.336], [0.162, 6.647, 16.22], [4.223, 4.757, 17.272], [10.686, 8.308, 16.736], [4.207, 2.425, 12.36]]}, "run_times": ["melt and quench of 2 cells with the learned potential PET-MAD, 64 runs (164 atoms): 3,118 to 6,490 s each on 4 vCPUs (AMD EPYC).", "r²SCAN relaxation in VASP, 128 runs (164 atoms): 824 to 10,440 s each on 16 vCPUs (AMD EPYC, Intel Xeon).", "HSE06 single point in VASP, 4 runs (164 atoms): 1,146 to 2,116 s each on 16 vCPUs (AMD EPYC)."]}